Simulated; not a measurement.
{"formula": "Mg2Pd3Sn", "space_group": "R-3m", "property": "Mössbauer parameters", "of": {"nucleus": "119Sn"}, "method": {"name": "r²SCAN", "program": "dft", "known_error": "In our tests its isomer shifts missed 27 measured ones by 0.12 mm/s on average, and its splittings were typically a quarter off, and too large for tin(II)."}, "notes": ["The parameters are for atoms at rest. Velocities are for the γ ray of 23.87 keV. The splitting has the sign of eQVzz, for the excited level's tabulated quadrupole moment Q of −132 mb (Stone, IAEA, INDC(NDS)-0833, 2021).", "The isomer shift is against CaSnO₃ or SnO₂, from the density at the nucleus by a straight line that is fitted to the measured shifts of 27 sites. How well it ranks similar crystals hasn't been tested.", "Spin–orbit coupling is left out, which can move the gradients at and beside Sn. In our tests it moved some heavy elements' by next to nothing, and Bi's in Bi₂Se₃ by over half."], "structure": {"cell": {"a": 5.518, "c": 12.35}, "sites": [["Mg", "6c", 0, 0, 0.3741], ["Pd", "9d", 0.5, 0, 0.5], ["Sn", "3a", 0, 0, 0]], "relaxed_in": "r²SCAN", "starting_structure": "a guess, made by putting other elements into a known structure and scaling its cell"}, "values": {"sites": {"Sn": {"isomer_shift_mm_per_s": 1.61, "quadrupole_splitting_mm_per_s": 1.58, "Vzz_1e21_V_per_m2": -19.1, "asymmetry": 0, "Vzz_axis": "along c"}}}, "ground_state": {"method": "r²SCAN", "program": "dft", "energy_above_hull_meV_per_atom": 150, "magnetic_order": "none"}, "notes_on_the_results": {"notes": ["By Löwdin's projections, Sn's valence shell holds 1.44 s and 3.29 p electrons, of which the p orbital along the axis of Vzz holds 1.10 electrons, and the two across it 1.09 each on average. These counts move charge from anions to cations, so they compare only between sites with like neighbours, and to about 0.03 electron. In our tests an imbalance of under 0.2 electron followed the gradient poorly. In a few test crystals an s electron was worth about +3.6 mm/s of shift, and a p electron −0.4.", "The remaining notes are on the crystal's structure and ground state.", "The crystal lies 150 meV per atom above another structure of this formula, one from Alexandria in space group P-3m1."]}, "run_times": {"this_property": ["r²SCAN single point with electric field gradients (6 atoms, 16×16×16 k-mesh): 11 s on 16 vCPUs (Intel Xeon).", "r²SCAN single point with electric field gradients (6 atoms, 12×12×12 k-mesh): 13 s on 4 vCPUs (AMD EPYC).", "r²SCAN single point (6 atoms, 1,024 k-points): 30 s on 4 vCPUs (Intel Xeon).", "Together these used 5.8 vCPU-minutes."]}}